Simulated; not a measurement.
{"formula": "FeSbF4", "space_group": "C2/m", "property": "magnetic ground state among collinear orders", "method": {"name": "r²SCAN+U (U = 2.5 eV on Fe)", "program": "dft", "known_error": "On oxides and halides with a U in our tests, it told rightly whether a magnet has a net moment or is an antiferromagnet in 158 of 184, missed measured ordered moments by 0.3 μB on average, and gave an order to 10 of 11 that really have none. Its competing phases and elements may have used any of our builds. Put on one zero, their energies agreed within 0.13 meV per atom in nine of ten, but about one magnetic run in fifty ended in another state."}, "notes": ["The moments are spins alone, and a site's is that within a sphere whose radius is about 0.4 of its atom's shortest bond.", "A label such as F3 counts that element's sites, in the structure's order.", "The values with spin–orbit coupling rest on a further run, with no atom moved and the spins started along c. All the others leave it out.", "In our tests on five chlorides and bromides, the gap in r²SCAN with a U was up to 1.5 eV too narrow. We have tested no fluoride, whose gap may be several eV too narrow."], "caution": "Some of these results are doubtful; see the notes after them.", "values": {"magnetic_order": "antiferromagnetic", "kind_of_order_is_decided_in_this_method": true, "net_moment_μB_per_formula_unit": 0.0, "site_moments_μB": {"Fe": [3.34, -3.34], "F3": [0.04, -0.04]}, "with_spin_orbit": {"sizes_of_spin_moments_μB": {"Fe": 3.34}}, "without_it_on_the_same_k_points": {"sizes_of_spin_moments_μB": {"Fe": 3.34}}, "list_of_orders": [{"order": "the ground state's order (spins opposed in all of the Fe–Fe pairs at 3.24 Å, none at 4.57 Å, all at 4.63 Å and all at 5.96 Å)", "energy_meV_per_magnetic_atom": -3.8}, {"order": "spins opposed in none of the Fe–Fe pairs at 3.24 Å, none at 4.57 Å, all at 4.63 Å and none at 5.96 Å", "energy_meV_per_magnetic_atom": -3.5}, {"order": "spins opposed in all of the Fe–Fe pairs at 3.24 Å, none at 4.57 Å, none at 4.63 Å and all at 5.96 Å", "energy_meV_per_magnetic_atom": -1.2}, {"order": "spins opposed in all of the Fe–Fe pairs at 3.24 Å, none at 4.57 Å, none at 4.63 Å and none at 5.96 Å", "energy_meV_per_magnetic_atom": -0.5}, {"order": "parallel spins", "energy_meV_per_magnetic_atom": 0}, {"order": "spins opposed in all of the Fe–Fe pairs at 3.24 Å, all at 4.57 Å, half at 4.63 Å and all at 5.96 Å", "energy_meV_per_magnetic_atom": 0.0}]}, "structure": {"cell": {"a": 14.043, "b": 4.568, "c": 7.25, "beta": 118.93}, "sites": [["Fe", "4i", 0.1068, 0, 0.2314], ["Sb", "4i", 0.2135, 0, 0.84], ["F", "4i", 0.0529, 0, 0.8972], ["F", "4i", 0.1141, 0, 0.5207], ["F", "4i", 0.2573, 0, 0.3095], ["F", "4i", 0.353, 0, 0.8096]], "relaxed_in": "r²SCAN+U (U = 2.5 eV on Fe)", "starting_structure": "a calculated one from the Alexandria database"}, "ground_state": {"method": "r²SCAN+U", "program": "dft", "energy_above_hull_meV_per_atom": 281}, "notes_on_the_results": {"notes": ["By their coarse meshes of k-points, the list's energies can be several meV off.", "The crystal's relaxation moved far from the starting structure.", "Spins are opposed in all of the Fe–Fe pairs at 3.24 Å and in none at 4.57 Å. The spins form alternating (001) layers, 2.9 to 3.4 Å apart. The pairs that F bridges at over 140° are Fe–F–Fe at 4.57 Å (143°), all parallel.", "This is the lowest state found from 18 collinear starts. The list's distances and energies, per Fe, are from rougher runs with fewer k-points, on the structure relaxed from parallel spins. With the two compared states relaxed and with the full k-points, this state lies 3.7 meV per Fe below parallel spins. The list leaves out further states, from +0.5 up.", "The electrons with a U may settle in several states, and this is the lowest that a search found in this cell."]}}